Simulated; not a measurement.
{"material": "amorphous SiO₂/largely crystalline HfO₂ with an oxide layer of 50% Nb and 50% Sc", "family": "dipole layers between amorphous silica and largely crystalline hafnia", "design": {"dopant": "Sc", "codopant": "Nb", "share": 50}, "added_cations_1e14_per_cm2": {"Nb": 3.63, "Sc": 3.63}, "method": "Learned potentials made this structure. NEP89 quenched the two films, and PET-MAD relaxed them, and then, with every mass set to 25 u, melted the middle of the stack at 5000 K, held it at 3200 K for 4.5 ps, cooled it to 1400 K in 9 ps and then to 100 K, and relaxed it. r²SCAN at 500 eV (PAW, Γ point, dipole correction) then relaxed it for up to 12 steps, towards 0.12 eV/Å. Atoms tagged 0 stayed where the potentials put them, and those tagged 2 moved as one body. The undoped stacks' and crystalline oxides' values were calculated beforehand in the DFT code, with the same PAW files. A threshold shift is the vacuum step of a blank, which is the same stack with a layer of HfO₂, less this stack's.", "check_against_measurements": "This method missed its check: for six elements, differences between mean shifts were 0.32 V off, where 0.25 was allowed and predicting no change gives 0.44. That supports a large change's direction, and not its size. The other quantities are unchecked. No measured shift was compared for Nb. Measured with Sc alone, in other stacks: −0.05 V for a whole film of its oxide, with fixed charge taken out (Adachi et al., ECS Transactions 11(4), 157, 2007).", "limits": "There is no silicon channel, gate metal or fixed charge, and the layer was put at the interface by hand. The potentials have no explicit long-range electrostatics. PET-MAD's energies favour large dipoles more than r²SCAN's do, so it probably exaggerates differences between layers. The slab's free faces can set its gap. The melt's height is fixed by an assumed volume for each oxide, which the added thickness mostly repeats.", "note": "This is one small glass. Its step scatters from glass to glass by 0.6 to 1.2 V, depending on the layer, so only the mean of many is a prediction. A state's shares are as the DFT code divides it among the atoms, and another division would give other shares.", "zero_of_the_shifts": "The blank only adds HfO₂ to HfO₂, which should shift nothing, yet its vacuum step lies 0.26 ± 0.05 V from that of the stack with no layer, for an unknown cause. So the zero of these shifts is unsure by about that much, and those from the blank were mostly more negative than the measured ones. This layer's mean shift is negative from the blank and positive from the stack with no layer, so the calculation doesn't show which way it moves a threshold.", "threshold_shift_of_all_cells_V": {"mean": -0.1, "standard_error": 0.065, "cells": 128, "mean_from_the_stack_with_no_layer": 0.164}, "r2SCAN": {"vacuum_step_hafnia_less_silica_eV": -2.041, "slab_gap_eV": 3.641, "highest_filled_state_shares": {"Si": 0.03, "O": 0.94, "Hf": 0.0, "Nb": 0.0, "Sc": 0.03}, "lowest_empty_state_shares": {"Si": 0.0, "O": 0.32, "Hf": 0.06, "Nb": 0.58, "Sc": 0.04}, "threshold_shift_V": 0.425, "largest_force_left_eV_per_angstrom": 0.117, "dopants": {"Nb": {"effective_coordination_number": 4.39, "oxygen_bond_angstrom": 1.919, "share_of_its_oxygens_on_Si": 0.06, "share_of_its_oxygens_on_Hf": 0.71}, "Sc": {"effective_coordination_number": 4.9, "oxygen_bond_angstrom": 2.078, "share_of_its_oxygens_on_Si": 0.39, "share_of_its_oxygens_on_Hf": 0.39}}, "Si_O_Si_bridges": 44, "oxygens_on_one_Si": 8, "O_O_bonds": 0}, "structure_from_the_learned_potentials": {"cell_angstrom": [10.5, 10.5, 29.0], "elements": "Si O Si O O O O O O Si O O O O Si Si O Si O Si O O O O Si O Si Si O O Si O O Si Si Si O O O Si O Si O O O Si Si Si Si O O O O O O O O O O O Si Si O O Si O O Si O O O O Hf O O O O O O O O O O O Hf Hf Hf O Hf O O O O O Hf Hf O O Hf O Hf O O O Hf O O O O Hf Hf O O Hf O O O O Hf Hf O O Hf Hf O O Hf O O Hf O O O Hf Hf O O O Hf O Hf O Hf O O Nb O O Sc Nb Nb Sc O Sc O O Sc O O O O O O Nb O O O O", "tags": "111010101100101011100001100001100000100110101101111001101110001000011100111121222112111212221112212122221211222122212111211211122111122112212222111111111111111111111111", "positions_angstrom": [[6.189, 9.733, 10.476], [0.028, 0.94, 10.228], [2.46, 8.531, 11.528], [9.895, 1.526, 6.057], [5.115, 2.614, 15.009], [2.95, 8.216, 5.335], [3.512, 8.402, 12.793], [3.954, 6.67, 8.76], [8.956, 2.172, 11.902], [10.178, 1.085, 11.829], [7.539, 0.433, 5.289], [5.524, 9.154, 5.26], [1.485, 7.231, 11.54], [8.316, 4.594, 7.701], [7.783, 7.248, 13.71], [4.426, 3.384, 8.583], [3.629, 1.568, 12.062], [7.24, 4.432, 8.877], [1.927, 2.676, 10.341], [0.412, 2.685, 6.6], [1.203, 8.597, 7.246], [1.874, 0.763, 8.225], [1.94, 2.366, 6.184], [7.386, 5.764, 9.812], [8.247, 5.799, 11.193], [10.326, 4.081, 6.035], [7.068, 9.426, 5.73], [8.041, 10.284, 8.33], [0.317, 2.795, 8.229], [5.69, 8.433, 9.659], [2.279, 2.581, 11.941], [9.375, 7.399, 7.281], [2.1, 6.208, 6.829], [9.219, 7.242, 5.663], [4.06, 9.236, 5.99], [2.875, 1.327, 7.035], [2.686, 3.811, 12.929], [3.12, 4.274, 8.255], [8.546, 5.795, 5.338], [7.666, 2.982, 11.46], [9.082, 9.06, 16.082], [1.636, 7.568, 6.057], [7.959, 7.094, 12.098], [5.764, 4.244, 8.23], [5.232, 0.531, 10.184], [4.966, 1.815, 11.113], [8.265, 1.59, 6.166], [4.251, 8.224, 8.994], [0.527, 6.712, 10.349], [4.572, 3.055, 10.159], [7.657, 10.121, 9.877], [0.289, 7.352, 5.13], [3.415, 0.221, 5.991], [9.839, 5.765, 10.881], [3.135, 8.73, 10.054], [9.588, 9.929, 7.994], [7.577, 3.161, 9.841], [6.098, 9.448, 12.017], [9.671, 10.354, 12.701], [7.849, 1.303, 7.744], [10.303, 8.498, 8.044], [2.657, 5.803, 8.304], [1.427, 5.862, 9.328], [7.112, 9.356, 7.362], [8.732, 4.411, 6.157], [4.313, 8.902, 7.541], [8.168, 8.371, 5.129], [1.039, 1.767, 9.272], [1.723, 9.887, 11.929], [10.446, 8.017, 9.575], [4.19, 2.051, 7.68], [7.878, 3.098, 5.664], [3.252, 3.578, 14.875], [5.612, 3.904, 19.161], [0.508, 3.172, 19.349], [9.74, 3.558, 16.997], [0.708, 4.346, 23.87], [4.191, 0.972, 19.93], [4.21, 4.346, 23.87], [0.71, 9.595, 23.871], [9.462, 1.937, 21.861], [2.872, 3.522, 18.579], [2.44, 6.042, 18.122], [7.71, 9.594, 23.87], [7.793, 9.862, 17.57], [4.193, 4.978, 18.17], [5.812, 7.345, 19.773], [4.211, 9.595, 23.87], [2.328, 7.262, 19.733], [5.961, 9.912, 22.051], [5.958, 1.939, 21.861], [9.461, 9.912, 22.05], [6.496, 9.114, 19.151], [9.523, 5.631, 18.445], [0.889, 4.552, 17.826], [2.459, 8.444, 23.441], [4.207, 7.155, 23.808], [5.92, 9.528, 16.675], [9.461, 3.195, 23.443], [6.363, 6.501, 14.114], [4.21, 5.78, 22.34], [7.712, 4.346, 23.871], [7.712, 7.153, 23.811], [4.212, 1.905, 23.818], [9.688, 7.166, 19.767], [2.46, 4.664, 22.052], [3.962, 0.681, 16.897], [0.739, 8.366, 19.452], [9.461, 4.659, 22.048], [5.96, 3.195, 23.444], [9.461, 8.444, 23.442], [7.41, 0.846, 15.603], [0.71, 7.153, 23.815], [4.212, 0.533, 22.345], [2.454, 7.19, 21.857], [4.175, 6.041, 20.186], [0.711, 1.904, 23.816], [1.468, 10.054, 15.201], [7.545, 4.9, 18.439], [4.793, 10.091, 18.404], [2.462, 1.942, 21.862], [1.718, 3.525, 16.155], [9.491, 1.782, 19.658], [2.46, 3.197, 23.445], [0.672, 0.742, 20.272], [0.785, 5.927, 20.265], [2.192, 1.907, 19.563], [5.962, 4.662, 22.052], [5.961, 7.188, 21.859], [6.272, 2.139, 19.761], [7.612, 6.232, 20.165], [7.804, 5.864, 16.526], [8.043, 3.265, 19.587], [7.712, 0.53, 22.343], [0.71, 5.782, 22.341], [7.766, 0.784, 20.308], [2.655, 1.665, 14.698], [7.71, 1.903, 23.813], [0.712, 0.532, 22.344], [6.982, 3.497, 16.983], [7.712, 5.779, 22.341], [9.464, 7.188, 21.859], [5.96, 8.445, 23.441], [2.461, 9.916, 22.053], [6.262, 1.042, 18.116], [9.305, 7.051, 16.459], [7.969, 3.6, 14.645], [5.885, 6.232, 18.136], [2.668, 10.397, 13.547], [5.369, 0.826, 15.679], [1.259, 1.2, 15.967], [5.391, 8.532, 13.513], [8.984, 0.96, 17.893], [8.84, 10.203, 14.435], [6.288, 2.24, 11.965], [0.424, 6.266, 16.485], [6.447, 4.782, 15.36], [7.79, 4.493, 12.05], [1.562, 1.078, 17.796], [4.683, 10.285, 14.307], [7.416, 8.794, 14.046], [4.391, 4.86, 16.083], [9.115, 6.864, 14.521], [8.472, 2.615, 16.073], [9.977, 1.418, 15.297], [0.994, 1.798, 12.569], [8.721, 8.081, 18.21], [3.965, 8.463, 19.262]]}, "structure_after_r2SCAN": {"cell_angstrom": [10.5, 10.5, 29.0], "elements": "Si O Si O O O O O O Si O O O O Si Si O Si O Si O O O O Si O Si Si O O Si O O Si Si Si O O O Si O Si O O O Si Si Si Si O O O O O O O O O O O Si Si O O Si O O Si O O O O Hf O O O O O O O O O O O Hf Hf Hf O Hf O O O O O Hf Hf O O Hf O Hf O O O Hf O O O O Hf Hf O O Hf O O O O Hf Hf O O Hf Hf O O Hf O O Hf O O O Hf Hf O O O Hf O Hf O Hf O O Nb O O Sc Nb Nb Sc O Sc O O Sc O O O O O O Nb O O O O", "tags": "111010101100101011100001100001100000100110101101111001101110001000011100111121222112111212221112212122221211222122212111211211122111122112212222111111111111111111111111", "positions_angstrom": [[6.182, 9.749, 10.475], [0.03, 0.927, 10.23], [2.449, 8.554, 11.514], [9.895, 1.526, 6.057], [5.123, 2.75, 14.949], [2.95, 8.216, 5.335], [3.525, 8.462, 12.758], [3.954, 6.67, 8.76], [8.945, 2.134, 11.884], [10.183, 1.069, 11.829], [7.539, 0.433, 5.289], [5.524, 9.154, 5.26], [1.481, 7.25, 11.549], [8.316, 4.594, 7.701], [7.734, 7.207, 13.712], [4.426, 3.384, 8.583], [3.616, 1.596, 12.053], [7.24, 4.434, 8.873], [1.923, 2.676, 10.321], [0.412, 2.685, 6.6], [1.203, 8.597, 7.246], [1.874, 0.763, 8.225], [1.94, 2.366, 6.184], [7.383, 5.758, 9.822], [8.254, 5.792, 11.192], [10.326, 4.081, 6.035], [7.068, 9.426, 5.73], [8.041, 10.284, 8.33], [0.317, 2.795, 8.229], [5.663, 8.441, 9.693], [2.262, 2.613, 11.916], [9.375, 7.399, 7.281], [2.1, 6.208, 6.829], [9.219, 7.242, 5.663], [4.06, 9.236, 5.99], [2.875, 1.327, 7.035], [2.657, 3.866, 12.877], [3.12, 4.274, 8.255], [8.546, 5.795, 5.338], [7.667, 2.976, 11.446], [8.992, 9.084, 16.124], [1.636, 7.568, 6.057], [7.959, 7.082, 12.109], [5.764, 4.244, 8.23], [5.214, 0.538, 10.183], [4.958, 1.83, 11.105], [8.265, 1.59, 6.166], [4.237, 8.226, 8.993], [0.532, 6.722, 10.35], [4.563, 3.069, 10.162], [7.648, 10.123, 9.874], [0.289, 7.352, 5.13], [3.415, 0.221, 5.991], [9.844, 5.771, 10.881], [3.1, 8.738, 10.032], [9.588, 9.929, 7.994], [7.571, 3.159, 9.836], [6.134, 9.505, 12.026], [9.686, 10.357, 12.741], [7.849, 1.303, 7.744], [10.303, 8.498, 8.044], [2.657, 5.803, 8.304], [1.437, 5.872, 9.339], [7.112, 9.356, 7.362], [8.732, 4.411, 6.157], [4.313, 8.902, 7.541], [8.168, 8.371, 5.129], [1.033, 1.76, 9.265], [1.71, 9.91, 11.919], [10.447, 8.021, 9.576], [4.19, 2.051, 7.68], [7.878, 3.098, 5.664], [3.2, 3.668, 14.836], [5.459, 4.001, 19.095], [0.342, 3.268, 19.329], [9.776, 3.647, 16.901], [0.54, 4.492, 23.871], [4.066, 1.109, 19.915], [4.041, 4.492, 23.871], [0.541, 9.741, 23.872], [9.293, 2.083, 21.862], [2.698, 3.705, 18.668], [2.33, 6.212, 18.092], [7.541, 9.74, 23.871], [7.648, 9.942, 17.556], [4.052, 5.116, 18.14], [5.641, 7.489, 19.776], [4.042, 9.741, 23.871], [2.169, 7.399, 19.714], [5.792, 10.058, 22.052], [5.79, 2.085, 21.862], [9.292, 10.058, 22.051], [6.309, 9.259, 19.136], [9.354, 5.698, 18.431], [0.813, 4.655, 17.836], [2.29, 8.59, 23.442], [4.038, 7.301, 23.809], [5.788, 9.631, 16.664], [9.292, 3.341, 23.444], [6.313, 6.461, 14.076], [4.042, 5.926, 22.341], [7.543, 4.492, 23.872], [7.544, 7.299, 23.812], [4.043, 2.051, 23.818], [9.518, 7.239, 19.762], [2.291, 4.81, 22.053], [3.872, 0.844, 16.796], [0.548, 8.452, 19.431], [9.292, 4.805, 22.049], [5.792, 3.341, 23.445], [9.292, 8.59, 23.443], [7.372, 0.853, 15.593], [0.541, 7.299, 23.816], [4.043, 0.679, 22.346], [2.286, 7.336, 21.858], [4.016, 6.183, 20.193], [0.542, 2.05, 23.817], [1.616, 10.112, 15.248], [7.352, 5.008, 18.431], [4.634, 10.224, 18.353], [2.293, 2.088, 21.863], [1.74, 3.567, 16.191], [9.323, 1.905, 19.659], [2.291, 3.343, 23.446], [0.504, 0.88, 20.287], [0.64, 6.03, 20.252], [2.037, 2.045, 19.595], [5.793, 4.808, 22.053], [5.792, 7.334, 21.86], [6.107, 2.243, 19.744], [7.441, 6.343, 20.178], [7.62, 5.911, 16.532], [7.874, 3.375, 19.587], [7.543, 0.676, 22.344], [0.541, 5.928, 22.342], [7.602, 0.9, 20.305], [2.664, 1.768, 14.639], [7.542, 2.049, 23.814], [0.543, 0.678, 22.345], [7.005, 3.508, 16.986], [7.544, 5.925, 22.342], [9.295, 7.334, 21.86], [5.791, 8.591, 23.442], [2.293, 10.062, 22.054], [6.12, 1.159, 18.087], [9.163, 7.076, 16.5], [7.976, 3.549, 14.646], [5.72, 6.379, 18.154], [2.691, 10.476, 13.496], [5.331, 0.954, 15.634], [1.341, 1.248, 16.002], [5.387, 8.589, 13.502], [8.832, 1.081, 17.888], [8.8, 10.204, 14.452], [6.28, 2.252, 11.959], [0.314, 6.364, 16.536], [6.404, 4.702, 15.31], [7.814, 4.478, 12.047], [1.547, 1.124, 17.857], [4.703, 10.383, 14.262], [7.395, 8.759, 14.066], [4.354, 4.888, 16.11], [9.035, 6.815, 14.568], [8.513, 2.616, 16.101], [10.022, 1.366, 15.378], [0.985, 1.82, 12.558], [8.496, 8.128, 18.232], [3.793, 8.616, 19.258]]}, "run_times": ["melt and quench of 2 cells with the learned potential PET-MAD, 64 runs (168 atoms): 2,104 to 5,550 s each on 4 vCPUs (AMD EPYC, Intel Xeon).", "r²SCAN relaxation, 128 runs (168 atoms): 101 to 1,248 s each on 16 vCPUs (AMD EPYC, Intel Xeon).", "HSE06 single point, 4 runs (168 atoms): 422 to 907 s each on 16 vCPUs (AMD EPYC, Intel Xeon)."]}